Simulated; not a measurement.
{"formula": "Am6VO12", "space_group": "R-3", "property": "band gap", "method": {"name": "HSE06, without phonons or spin–orbit coupling", "program": "dft"}, "notes": ["HSE06 exaggerates a metal's splitting of the spins, and can make a half-metal of one that really has no such gap, or no moments.", "The calculation keeps the crystal's symmetry, so it could miss a gap that needs orbitals or charges to order, or atoms to pair.", "The remaining notes are on the crystal's structure and ground state.", "Nearly all the compounds of Am from which the hull is built are copies of like elements' compounds, so a missing competing phase is likelier than usual.", "A partly filled 5f shell has several states in r²SCAN, and a calculation can end in one that is up to 0.1 eV per atom above the lowest, with another gap and another ranking of the magnetic orders. In our tests against measurement, r²SCAN bound trivalent americium too weakly, by about 0.8 eV for each Am atom, and tetravalent by 0.4. So it can make americium divalent where it really isn't.", "The ground state's moments on americium are the spins alone, without the orbital moments that spin–orbit coupling brings. In trivalent americium, the usual kind, the orbital moment cancels the spin, so americium may really have no moment.", "r²SCAN puts the filled 5f levels of americium too high and the empty ones too low, which can close a gap, and then makes its magnetic order unreliable.", "Without a U, r²SCAN can turn an insulating oxide or halide with moments into a metal.", "r²SCAN can give a metal moments that are too large, or that the real one lacks, and can choose the wrong order."], "caution": "Some of these results are doubtful; see the notes after them.", "structure": {"cell": {"a": 9.872, "c": 9.509}, "sites": [["Am", "18f", 0.052, 0.2597, 0.6579], ["V", "3a", 0, 0, 0], ["O", "18f", 0.035, 0.2264, 0.4024], ["O", "18f", 0.0423, 0.1862, 0.894]], "relaxed_in": "r²SCAN", "starting_structure": "a guess, made by putting other elements into a known structure and scaling its cell"}, "values": {"band_gap_eV": 0.0, "gap_of_one_spin_eV": 4.01}, "ground_state": {"method": "r²SCAN", "program": "dft", "energy_above_hull_meV_per_atom": 22, "band_gap_eV": 0.0, "band_gap_with_spin_orbit_eV": 0.0, "magnetic_order": "ferromagnetic"}, "notes_on_the_results": {"notes": ["It is a half-metal in HSE06: the minority spin has a gap of 4.01 eV, with the Fermi level about 2.6 eV above the gap's lower edge.", "In r²SCAN it is a half-metal too.", "The remaining notes are on the crystal's structure and ground state.", "The V ions lie on a symmetry axis and, by a rough count from the net moment, may have their d level partly filled, and no run started from a Jahn–Teller distortion that alternates from ion to ion. So r²SCAN could have missed a gap that needs such a distortion, or an order of the orbitals or charges.", "Spin–orbit coupling takes the ground state's density of states at the Fermi level from 0.49 to 0.61 per eV per atom."], "on_the_method": {"known_error": "In our tests HSE06 and r²SCAN disagreed on which magnets are half-metals, as on Co₂MnSi and Co₂FeSi, and we have no test of one spin's gap against measurement."}}, "run_times": {"this_property": ["HSE06 single point with band energies (19 atoms, 4×4×4 k-mesh, bands at 7 k-points, spin-polarised): 8.4 min on 16 vCPUs (Intel Xeon).", "HSE06 single point with band energies (19 atoms, 4×4×4 k-mesh, bands at 7 k-points, spin-polarised): 7.1 min on 32 vCPUs (Intel Xeon).", "PBEsol+U single point, 7 runs (19 atoms, 3×3×3 k-mesh, spin-polarised): 27 to 66 s each on 4 vCPUs (Intel Xeon), summing to 5.4 min.", "PBEsol+U search for the lowest filling of the orbitals (19 atoms, 3×3×3 k-mesh, spin-polarised, light settings): 4.8 min on 4 vCPUs (Intel Xeon).", "Together these used 6.7 vCPU-hours."]}}